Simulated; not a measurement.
{"material": "bilayer CuTe", "family": "van der Waals bilayers", "design": {"layer": "CuTe"}, "joint": "bilayer CuTe", "method": "Two layers in vacuum, at 0 K, with their atoms and lattice relaxed in r²SCAN+rVV10 (PAW, 500 eV, and 700 eV for the lattice). They are also pressed up to 1.2 Å closer and relaxed again, and the lower minimum is kept. Stiffnesses are those between the layers' centres of mass, with each plane of atoms free to move as a whole, and that for shear is the mean of two directions. The parted layers keep the joint's lattice. Where a crystal has two unlike gaps that alternate, only one is calculated. Band gaps are found on a k-mesh, where any spin–orbit shift is r²SCAN's, and any shift to HSE06 is interpolated from a mesh that may be coarser. Energies and forces have no spin–orbit coupling or dipole correction. No other stacking, magnetic order or charge-density wave is sought.", "check_against_measurements": {"summary": "Against the shear modes of few-layer graphene, hBN and 18 stacks of chalcogenides, measured by Raman scattering or pump and probe, the mean shear stiffness was 38% off in a change between two of them, and it met the check's bar only without Bi₂Te₃ (Zhao et al., 2014), which had been set aside beforehand. It was too low in every case, and by 26 to 62% in the tellurides, among them MnBi₂Te₄ (Bartram et al., 2022), the only magnet or ternary, and one crystal's softer direction was threefold off (Froehlicher et al., 2017). Against breathing modes the normal stiffness was too low in 17 of 20 crystals, and most of its error is from Bi₂Te₃ and MnBi₂Te₄, whose measurements others contradict. The gap was 0.15 Å wider on average than 26 bulk crystals' (Crystallography Open Database), or 0.08 Å without the four whose outermost atoms are pnictogens. The work of separation missed its bar, and at 0.19 J/m² off in a change did no better than predicting none.", "properties": {"shear stiffness": {"bar": "met", "least_change_taken_as_resolved": "40%"}, "normal stiffness": {"bar": "missed, with an error in a change of 76% on all 20 crystals, against a bar of 28%, and 104% for predicting no change", "least_change_taken_as_resolved": "80%"}, "gap between the layers": {"bar": "missed, with an error in a change of 0.33 Å, against a bar of 0.15, and 0.64 for predicting no change", "least_change_taken_as_resolved": "0.35 Å"}}, "failed": {"work of separation": "an error in a change of 0.19 J/m², against a bar of 0.10 and 0.19 for predicting no change"}}, "start": "The layers began as they lie in a library's structure of the crystal, which a learned potential had relaxed. Their gap began at 3.45 Å. Once relaxed, they were pressed 1.2 Å closer and relaxed again, which led to the same energy, within 0.002 J/m².", "spins": "The calculation has no spin polarisation.", "k_mesh": [17, 14], "values": {"normal_stiffness_GPa_per_nm": 46.2, "breathing_mode_per_cm": 22.9, "breathing_mode_share_of_rigid_motion": 1.0, "shear_stiffness_GPa_per_nm": 20.6, "shear_modes_per_cm": [13.3, 17.0], "gap_between_outermost_nuclei_angstrom": 3.282, "nearest_atoms": "Te–Te", "nearest_distance_angstrom": 4.16, "work_of_separation_J_per_m2": 0.336, "rigid_pull_angstrom_and_J_per_m2": [[-0.3535, 0.0399], [-0.1735, 0.0084], [0.0065, 0.0], [0.1865, 0.0073], [0.3665, 0.0247], [0.5465, 0.0479], [0.7265, 0.0737], [0.9065, 0.0999], [1.0865, 0.1251]], "one_layer_as_it_lies_in_the_joint": {"method": "r²SCAN+rVV10 without spin–orbit coupling", "band_gap_eV": 0}, "bilayer": {"method": "r²SCAN+rVV10 without spin–orbit coupling", "band_gap_eV": 0}}, "structure_before_relaxing": {"lattice_angstrom": [[3.15, 0.0, 0.0], [0.0, 4.0814, 0.0], [0.0, 0.0, 25.92]], "symbols": ["Cu", "Cu", "Te", "Te", "Cu", "Cu", "Te", "Te"], "positions_angstrom": [[0.0, 2.041, 8.98], [1.575, 0.0, 9.601], [1.575, 2.041, 11.234], [0.0, 0.0, 7.347], [0.0, 2.041, 16.319], [1.575, 0.0, 16.94], [1.575, 2.041, 18.573], [0.0, 0.0, 14.686]], "layer": [0, 0, 0, 0, 1, 1, 1, 1]}, "structure": {"lattice_angstrom": [[3.2055, 0.0, 0.0], [0.0, 3.9779, 0.0], [0.0, 0.0, 25.92]], "symbols": ["Cu", "Cu", "Te", "Te", "Cu", "Cu", "Te", "Te"], "positions_angstrom": [[0.0, 1.989, 9.146], [1.603, 0.0, 9.661], [1.603, 1.989, 11.316], [0.0, 0.0, 7.488], [0.0, 1.989, 16.252], [1.603, 0.0, 16.768], [1.603, 1.989, 18.426], [0.0, 0.0, 14.598]], "layer": [0, 0, 0, 0, 1, 1, 1, 1]}, "run_times": ["r²SCAN+rVV10 relaxation of the lattice in the DFT code, 2 runs (8 atoms): 64 to 144 s each on 16 vCPUs (AMD EPYC).", "r²SCAN+rVV10 relaxation (8 atoms): 12 s on 16 vCPUs (Intel Xeon).", "r²SCAN+rVV10 relaxation, 2 runs (4 atoms): 42 to 43 s each on 4 vCPUs (AMD EPYC).", "r²SCAN+rVV10 single points, 6 runs (8 atoms): 57 to 418 s each on 16 vCPUs (AMD EPYC, Intel Xeon).", "r²SCAN+rVV10 band edges, 2 runs (4 to 8 atoms): 5 to 31 s each on 16 vCPUs (AMD EPYC, Intel Xeon)."]}